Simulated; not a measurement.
{"formula": "La2YbSe4", "space_group": "I-42d", "property": "Bader charges", "method": {"name": "r²SCAN+rVV10, with Bader's analysis of the density", "program": "our DFT code", "known_error": "In our tests on over 100 crystals, our DFT code's and VASP's mean charges of an element differed by 0.01 e in the median, and by about 0.3 e at most, in perchlorates, where our DFT code's match a calculation with all the electrons."}, "notes": ["A Bader charge is not an oxidation state: in a salt it's usually smaller, and in an alloy it also counts how the atoms share the space.", "Our own script averages the atoms' charges, and gives any maximum of the density on a bond between two like atoms of a non-metal or metalloid to those atoms.", "The values leave out spin–orbit coupling.", "The remaining notes are on the crystal's structure and ground state.", "r²SCAN binds trivalent Yb too weakly, by about 0.6 eV for each Yb atom beyond its usual error, and divalent YbCl₂ by 0.4, in our tests against measurement.", "r²SCAN puts ytterbium's filled 4f states too high, so the real gap may be much wider than r²SCAN's.", "The ground state's two gaps alone don't show whether spin–orbit coupling has inverted the bands.", "With spin–orbit coupling a gap in r²SCAN+rVV10 is usually too narrow, unless the bands are inverted, so it needn't be nearer the real one than the gap without."], "structure": {"cell": {"a": 8.94, "c": 9.02}, "sites": [["La", "8d", 0.373, 0.25, 0.125], ["Yb", "4a", 0, 0, 0], ["Se", "16e", 0.0725, 0.1806, 0.2998]], "relaxed_in": "r²SCAN+rVV10", "starting_structure": "a guess, made by putting other elements into another crystal's structure, and relaxing or resizing it with learned potentials"}, "values": {"mean_charges_e": {"La": 1.8, "Yb": 1.53, "Se": -1.28}, "mean_basin_volumes_Å3": {"La": 21.1, "Yb": 16.7, "Se": 30.3}}, "ground_state": {"method": "r²SCAN+rVV10", "program": "our DFT code", "energy_above_hull_meV_per_atom": 2, "magnetic_order": "none"}, "run_times": {"this_property": ["Our DFT code, r²SCAN+rVV10 single point with Bader charges (14 atoms, 5×5×5 k-mesh): 1.9 min on 4 vCPUs (Intel Xeon)."]}}